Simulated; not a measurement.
{"material": "amorphous Si₇₀La₂₁Al₉ oxynitride with 60% N", "family": "silicate glasses and oxynitrides", "design": {"base": "Si", "second": "Al", "second_percent": 9, "third": "La", "third_percent": 21, "fourth": null, "fourth_percent": 0, "nitrogen": 60}, "nominal_atomic_percent": {"Al": 3.71, "La": 8.67, "N": 35.24, "O": 23.49, "Si": 28.89}, "method": "One cell of this glass, which learned potentials quenched from the melt and DFT then relaxed. One cell's values scatter about the glass's. Springs kept the hot anions from pairing. So fast a quench leaves more disorder than a real glass has, and the composition may really crystallise or unmix. VASP then calculated the cells in r²SCAN+rVV10 at one k-point, without spin. A cell counts as relaxed if no force is over 0.15 eV/Å. A learned potential proposes how the ions follow a strain or a field, and directions in which it slides are pinned. That can leave one cell's modulus a fifth too high. The moduli are Voigt's averages, an upper bound. Neighbours are counted within 1.32 times the cation's usual distance to its three nearest anions, and their means are over the cations. The mean bond length averages each kind of bond's median. The formation energy is from the elements' crystals and molecules, whose runs had their own cutoff and k-meshes, with no correction. The electrons' responses are plain r²SCAN's. The spectrum is of independent electrons on a finer mesh, with the empty bands raised by HSE06's shift. Tauc's line is fitted where α is 30,000 to 200,000 per cm, and no gap is given where it ends well below the cells' lowest transitions. The index is at 633 nm, from ε∞ in a finite field, with that spectrum's dispersion.", "check_against_measurements": {"summary": "Against measurements on dense films and bulk glasses of oxides and oxynitrides, this method's mean error, and its root-mean-square error in a change, were: density 1% low and 5% (45 cases); Young's modulus 18% low and 21% (29 cases); index 1% high and 3% (34 cases); dielectric constant κ 3% low and 37% (76 cases); Tauc gap 13% low and 23% (31 cases, and 1 with no value). Over amorphous materials of all sorts, they were 1% high and 2% for 50 bond lengths, and 1% high and 13% for 53 coordination numbers. No formation energy or thermal conductivity was compared.", "properties": {"density": {"bar": "met", "least_change_taken_as_resolved": "12%"}, "Young's modulus": {"bar": "missed, with an error in a change of 21% (23% among films), against a bar of 11% and 64% for predicting no change", "least_change_taken_as_resolved": "26%"}, "refractive index": {"bar": "missed, with an error in a change of 4.1% among films, against a bar of 3.5% and 19% for predicting no change", "least_change_taken_as_resolved": "7%"}, "dielectric constant κ": {"bar": "missed, with an error in a change of 37% (45% among films), against a bar of 15% and 90% for predicting no change", "least_change_taken_as_resolved": "57%"}, "Tauc gap": {"bar": "missed, with an error in a change of 23%, against a bar of 9% and 39% for predicting no change", "least_change_taken_as_resolved": "26%"}, "mean bond length": {"bar": "missed, with an error in a change of 2.7% among films, against a bar of 2% and 22% for predicting no change", "least_change_taken_as_resolved": "4%"}, "mean coordination number": {"bar": "missed, with an error in a change of 13% (15% among films), against a bar of 10% and 69% for predicting no change", "least_change_taken_as_resolved": "17%"}}}, "atoms_in_the_cell": {"Al": 4, "La": 8, "N": 34, "O": 23, "Si": 28}, "density_g_per_cm3": 3.865, "youngs_modulus_gpa": 132.558, "mean_coordination": 4.55, "mean_bond_length_angstrom": 1.982, "formation_energy_ev_per_atom": -1.993, "static_dielectric_constant": 11.89, "refractive_index": 1.97, "tauc_gap_ev": 4.274, "bulk_modulus_gpa": 104.219, "shear_modulus_gpa": 51.458, "electronic_dielectric_constant": 3.77, "hse06_gap_between_levels_at_gamma_ev": 3.545, "failures": [], "structure_from_the_learned_potential": {"cubic_cell_side_angstrom": 10.701, "positions_angstrom": {"Al": [[2.616, 8.696, 0.812], [0.274, 6.219, 4.93], [7.929, 8.872, 0.296], [9.594, 8.392, 8.315]], "La": [[7.555, 7.58, 3.911], [2.556, 10.577, 4.07], [5.274, 10.483, 1.092], [9.267, 10.496, 2.924], [3.735, 5.908, 8.102], [0.397, 3.33, 2.415], [6.807, 3.845, 2.066], [6.044, 3.662, 6.382]], "N": [[3.582, 8.65, 5.172], [5.686, 9.586, 3.55], [8.923, 2.597, 0.75], [6.335, 1.939, 0.211], [1.511, 6.774, 6.259], [3.801, 2.56, 10.039], [4.654, 5.831, 0.674], [9.007, 5.921, 5.239], [8.008, 5.18, 10.459], [7.707, 0.688, 6.881], [7.528, 5.114, 7.583], [7.854, 10.528, 1.076], [2.12, 4.418, 0.609], [4.016, 8.425, 10.279], [8.4, 3.141, 5.667], [1.23, 9.596, 5.725], [8.115, 8.554, 9.262], [2.98, 5.657, 3.14], [9.903, 6.705, 7.734], [0.952, 4.244, 7.003], [1.782, 2.08, 7.88], [5.399, 6.879, 3.74], [5.672, 9.49, 8.112], [3.183, 8.466, 2.652], [10.268, 5.228, 0.827], [2.935, 2.66, 2.328], [7.426, 0.995, 4.102], [1.531, 6.088, 9.097], [1.58, 1.681, 10.696], [5.049, 3.967, 3.906], [9.936, 9.97, 7.553], [10.605, 3.879, 9.48], [5.978, 6.827, 9.134], [3.405, 0.061, 9.098]], "O": [[2.015, 6.906, 1.183], [0.155, 4.48, 4.423], [9.363, 9.05, 4.849], [4.685, 1.333, 3.677], [5.681, 1.686, 8.213], [2.995, 10.611, 1.447], [1.04, 9.524, 0.466], [5.812, 4.089, 9.16], [7.895, 5.929, 2.29], [0.679, 7.231, 3.552], [9.893, 0.782, 5.231], [2.749, 2.661, 5.086], [5.318, 0.482, 5.919], [8.849, 3.73, 3.192], [6.337, 8.191, 0.811], [8.412, 0.739, 9.451], [9.821, 2.026, 7.769], [4.437, 5.641, 5.84], [3.064, 8.348, 7.729], [7.478, 7.647, 6.836], [9.082, 7.813, 1.115], [0.64, 0.725, 2.36], [3.783, 3.684, 7.287]], "Si": [[2.389, 3.189, 6.676], [9.319, 3.981, 10.58], [5.891, 0.358, 4.352], [10.313, 9.939, 5.882], [0.755, 5.953, 7.583], [3.839, 2.795, 3.72], [6.092, 0.318, 7.357], [9.021, 0.642, 7.989], [2.778, 2.817, 0.663], [6.801, 8.178, 8.295], [8.343, 1.485, 5.451], [2.13, 7.144, 2.895], [3.16, 5.598, 1.352], [2.305, 8.347, 6.2], [1.469, 0.308, 0.977], [5.429, 2.533, 9.626], [0.882, 5.102, 10.291], [4.515, 8.332, 3.829], [5.229, 7.258, 0.002], [7.947, 1.303, 0.197], [2.629, 1.468, 9.245], [8.499, 6.259, 6.862], [8.848, 6.206, 1.008], [3.974, 9.302, 8.752], [0.34, 3.015, 8.084], [6.928, 5.326, 9.122], [9.19, 4.248, 4.71], [4.433, 5.568, 4.21]]}}, "structure_relaxed_by_dft": {"cubic_cell_side_angstrom": 10.698, "positions_angstrom": {"Al": [[2.613, 8.693, 0.842], [0.265, 6.229, 4.928], [7.93, 8.854, 0.308], [9.578, 8.389, 8.298]], "La": [[7.555, 7.594, 3.886], [2.588, 10.614, 4.116], [5.269, 10.469, 1.087], [9.276, 10.525, 2.898], [3.742, 5.881, 8.082], [0.443, 3.37, 2.426], [6.838, 3.778, 2.085], [6.063, 3.613, 6.412]], "N": [[3.61, 8.691, 5.228], [5.663, 9.601, 3.542], [8.923, 2.575, 0.748], [6.324, 1.932, 0.21], [1.515, 6.778, 6.249], [3.785, 2.571, 9.992], [4.657, 5.812, 0.679], [8.994, 5.916, 5.225], [7.998, 5.163, 10.459], [7.694, 0.687, 6.859], [7.519, 5.108, 7.578], [7.856, 10.522, 1.072], [2.115, 4.421, 0.603], [4.011, 8.422, 10.297], [8.389, 3.153, 5.673], [1.223, 9.593, 5.71], [8.109, 8.545, 9.267], [2.986, 5.651, 3.147], [9.894, 6.702, 7.713], [0.954, 4.244, 7.002], [1.766, 2.056, 7.853], [5.391, 6.896, 3.763], [5.658, 9.483, 8.104], [3.164, 8.467, 2.697], [10.262, 5.222, 0.82], [2.978, 2.695, 2.301], [7.426, 1.022, 4.072], [1.528, 6.095, 9.091], [1.58, 1.678, 10.691], [5.073, 3.978, 3.933], [9.927, 9.974, 7.542], [10.621, 3.861, 9.483], [5.971, 6.82, 9.139], [3.386, 0.052, 9.088]], "O": [[2.029, 6.909, 1.185], [0.168, 4.48, 4.444], [9.339, 9.062, 4.831], [4.718, 1.357, 3.623], [5.667, 1.669, 8.21], [3.006, 10.62, 1.479], [1.038, 9.535, 0.513], [5.813, 4.072, 9.131], [7.895, 5.881, 2.312], [0.656, 7.204, 3.528], [9.888, 0.797, 5.222], [2.754, 2.633, 5.056], [5.313, 0.53, 5.892], [8.892, 3.693, 3.195], [6.336, 8.177, 0.816], [8.38, 0.744, 9.427], [9.795, 2.041, 7.756], [4.415, 5.656, 5.856], [3.042, 8.332, 7.753], [7.484, 7.651, 6.841], [9.057, 7.794, 1.154], [0.673, 0.76, 2.399], [3.781, 3.656, 7.264]], "Si": [[2.378, 3.176, 6.658], [9.322, 3.96, 10.575], [5.896, 0.379, 4.326], [10.303, 9.941, 5.867], [0.755, 5.96, 7.576], [3.863, 2.811, 3.705], [6.081, 0.309, 7.339], [9.007, 0.645, 7.972], [2.782, 2.824, 0.637], [6.794, 8.172, 8.299], [8.337, 1.495, 5.431], [2.124, 7.135, 2.901], [3.163, 5.582, 1.36], [2.303, 8.354, 6.209], [1.481, 0.328, 1.004], [5.418, 2.524, 9.616], [0.879, 5.109, 10.28], [4.506, 8.348, 3.864], [5.221, 7.245, 0.01], [7.941, 1.298, 0.186], [2.612, 1.458, 9.225], [8.49, 6.251, 6.848], [8.837, 6.18, 1.024], [3.959, 9.29, 8.764], [0.334, 3.011, 8.072], [6.922, 5.321, 9.12], [9.195, 4.242, 4.712], [4.442, 5.574, 4.221]]}}, "run_times": ["melt and quench on the learned potential PET-MAD-S 1.6 (with VASP's single points, to correct its pressure), 6 runs (97 to 104 atoms): 5,345 to 9,428 s each on 4 vCPUs (AMD EPYC, Intel Xeon).", "r²SCAN+rVV10 relaxation in VASP, 6 runs (97 to 104 atoms): 480 to 593 s each on 16 vCPUs (AMD EPYC, Intel Xeon).", "r²SCAN response to a field in VASP, 4 runs (97 to 104 atoms): 949 to 1,945 s each on 16 vCPUs (AMD EPYC, Intel Xeon).", "r²SCAN+rVV10 force constants in VASP, 4 runs (97 to 104 atoms): 498 to 969 s each on 16 vCPUs (AMD EPYC, Intel Xeon).", "r²SCAN+rVV10 elastic constants in VASP, 6 runs (97 to 104 atoms): 885 to 2,642 s each on 16 vCPUs (AMD EPYC, Intel Xeon).", "HSE06 levels in VASP, 4 runs (97 to 104 atoms): 226 to 318 s each on 16 vCPUs (AMD EPYC).", "r²SCAN optical spectrum in VASP, 4 runs (97 to 104 atoms): 563 to 1,100 s each on 16 vCPUs (AMD EPYC, Intel Xeon)."]}